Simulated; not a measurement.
{"formula": "MgGa2SiN4", "space_group": "I-42m", "property": "point defect", "of": {"defect": "C on N's site"}, "method": {"name": "r²SCAN supercell at one k-point, searched from several starting structures in PBEsol, relaxed in VASP, given its energies by single points in our DFT code, corrected for its size, and set against HSE06's band edges", "program": "VASP 6.6.1 for the supercells' structures, with our DFT code for their energies, our DFT code for the band edges and the permittivity, and pydefect 0.10.1 for the correction", "known_error": "Twenty-four acceptors' levels were 0.26 eV from measured ones on average, and mostly too deep; formation energies were 0.5 eV off for Schottky and Frenkel pairs, nearly all in halides, and a like calculation of neutral oxygen vacancies was 0.8 eV off. All those tests but the oxygen vacancies' had VASP's energies for the supercells, and not our DFT code's. The cells weren't relaxed again in our DFT code, which would usually change the energies only slightly. A capture's relaxation and emission peak are more sensitive to that."}, "notes": ["Charges from +3 to −1 were calculated, in a supercell of 80 atoms whose images lie 9.6 Å apart. There, at one mean-value k-point, away from Γ, VASP relaxed 16 defect structures with PBEsol, and then, with r²SCAN, the best at each charge that the defect held. A relaxation stops, often at its first step in the second functional, once it is predicted to gain under 4 meV more in the first or 8 meV in the second, and that gain is counted. One that runs out of steps may have up to 50 meV left. The size correction (after Kumagai and Oba) uses a static permittivity of 8.8 to 9.5 by axis.", "N₂ is taken as no richer than at 1000 K and 1 bar, and all else is at 0 K.", "The remaining notes are on the crystal's structure and ground state.", "The gap in r²SCAN is typically 20 to 30% too narrow, by our tests."], "structure": {"cell": {"a": 4.538, "c": 8.505}, "sites": [["Mg", "2a", 0, 0, 0], ["Ga", "4d", 0, 0.5, 0.25], ["Si", "2b", 0, 0, 0.5], ["N", "8i", 0.2211, 0.2211, 0.3793]], "relaxed_in": "r²SCAN", "starting_structure": "a calculated one from the Alexandria database"}, "values": {"host_band_gap_eV": 4.19, "stable_charges": null, "transition_levels": [{"charges": "+2/+1", "above_valence_band_eV": null, "below_conduction_band_eV": null}, {"charges": "+1/0", "above_valence_band_eV": null, "below_conduction_band_eV": null}, {"charges": "0/-1", "above_valence_band_eV": 2.06, "below_conduction_band_eV": 2.13}], "formation_energy_with_fermi_level_at_valence_band_top_eV": {"+3": null, "+2": null, "+1": null, "0": 2.5, "-1": 4.57}, "formation_energy_with_fermi_level_in_mid_gap_eV": 2.47, "growth_for_these_energies": {"favours_the_defect": "most", "chemical_potentials_from_elements_at_0_K_eV": {"C": 0.0, "N": -1.31}, "in_equilibrium_with": ["the phases into which the crystal would decompose, in its place", "elemental C", "elemental Ga", "solid GaN from the Materials Project"]}, "unpaired_electrons": {"+2": null, "+1": null, "0": 1, "-1": 0}, "capture_of_a_carrier": {"charge_before": 0, "captures": "electron", "zero_phonon_line_eV": 2.13, "relaxation_energy_eV": 0.63, "mean_phonon_energy_meV": 74, "huang_rhys_factor": null, "classical_barrier_to_nonradiative_capture_eV": null, "emission_peak_if_radiative_eV": 1.5, "emission_width_at_300_K_eV": 0.54}}, "ground_state": {"method": "r²SCAN", "program": "our DFT code", "energy_above_hull_meV_per_atom": 29, "magnetic_order": "none"}, "notes_on_the_results": {"notes": ["Aligned by the mean electrostatic potential, HSE06's valence-band top lies 0.64 eV below r²SCAN's, and its conduction-band bottom 0.23 eV above r²SCAN's, whose gap is 3.32 eV with the supercell's settings. Unless it is said below, a deep level stays put while those edges move, so its depth changes by that edge's shift.", "The formation energies and levels are from single points in our DFT code with r²SCAN, at the same k-point, on the structures that VASP relaxed: the perfect cell's and the defect's at charges of +3, +2, +1, 0 and −1. The elements' energies are our DFT code's too, as the chemical potentials are. The structures, the spins, the orbitals that decide which states count and the relaxation that follows a capture are VASP's. So are r²SCAN's own gap and band edges above.", "At a charge of −1, it has 1 Si at 1.78 Å, 2 Ga at 1.92 Å and 1 Mg at 2.08 Å, where N had 1 Si at 1.75 Å, 2 Ga at 1.95 Å and 1 Mg at 2.06 Å. At a charge of 0, with one unpaired electron and 59% of the atoms' spin on one C, it has 1 Si at 1.81 Å, 2 Ga at 1.97 Å and 1 Mg at 2.20 Å, where N had 1 Si at 1.75 Å, 2 Ga at 1.95 Å and 1 Mg at 2.06 Å. At a charge of +1, it has 1 Si at 1.79 Å, 1 N at 1.80 Å and 2 Ga at 2.00 Å, where N had 1 Si at 1.75 Å, 2 Ga at 1.95 Å and 1 Mg at 2.06 Å (of which 1 Mg is now 2.58 Å away), and lies 0.6 Å off the site. At a charge of +2, with one unpaired electron and 34% of the atoms' spin on one C, it has 1 N at 1.53 Å, 1 Si at 1.81 Å and 2 Ga at 2.10 Å, where N had 1 Si at 1.75 Å, 2 Ga at 1.95 Å and 1 Mg at 2.06 Å (of which 1 Mg is now 2.76 Å away), and lies 0.7 Å off the site, and one N atom has moved 0.7 Å towards the defect's site.", "These energies put the crystal 29 meV per atom above its competing phases of other formulas, which is within the functional's error, so it is taken as level with them, which narrows the chemical potentials' range or fixes them.", "At a charge of 0 the defect can capture an electron from the conduction-band bottom, which frees 2.13 eV. The atoms then move, by 1.2 amu^½ Å in mass-weighted distance, and give 0.63 eV to phonons, so the emission peaks at 1.50 eV. Of that relaxation, 0.20 eV is the correction for the cell's size, mostly for the ions' polarisation beyond it. The motion and its forces are only those within the cell. By the forces that set off that motion, the phonons' mean energy is 74 meV. That makes the band 0.51 eV wide at half its height in the cold, and 0.54 eV at 300 K. The classical barrier to capture and the Huang–Rhys factor are too sensitive to the small forces that were left on the initial structure to be given. Any error in HSE06's gap passes into these energies. Stiff modes rule the phonons' mean energy, so a Huang–Rhys factor made from it would be a lower bound. In our tests in GaN, this method's emission peaks were 0.15 to 0.9 eV too low.", "At a charge of +3, where it isn't stable, the last carriers may be the band's own, which only so small a cell holds near the defect. The size correction reaches 1.8 eV, so the energy at a charge of +3 is less sure. The charge +1 came out stable by no more than this method's error, so it may not be stable at all. Only the nearest neighbours are listed, so longer bonds may be left out. HSE06 often makes so wide a gap too narrow, by a few tenths of an eV or, in the widest, by over 2 eV, so levels may lie further from one edge or both than is given, and one just inside the true gap may be missed. The edges' error also passes into the formation energies of charged states, and of those with a shallow or localised carrier.", "With two or more holes, this defect may have a lower structure than the search found, since the atoms around it can then bond or move in more ways than were tried. So the values that this is likeliest to change aren't given, and the others are for the structures that were found."]}, "run_times": {"this_property": ["Our DFT code, r²SCAN single point, 7 runs: from 7 s (8 atoms, 5×5×5 k-mesh) to 33 s (80 atoms, 1 k-point, spin-polarised, charged cell) on 4 vCPUs, summing to 2.2 min.", "Our DFT code, HSE06 single point with band energies (8 atoms, 75 k-points, bands at 3 k-points): 24 s on 16 vCPUs (AMD EPYC).", "Our DFT code, r²SCAN single point with band energies (8 atoms, 245 k-points, bands at 4 k-points): 8 s on 4 vCPUs (AMD EPYC).", "Our DFT code, r²SCAN DFPT Γ-point phonons, permittivity and Born charges with their ground state (8 atoms, 5×5×5 k-mesh, further k-points of its own for the field's response): 4 s on one H100 GPU.", "pydefect, finite-size charge corrections, 20 runs: 2 to 3 s each on 4 vCPUs, summing to 41 s.", "Its runs, timed or not, include those on the perfect crystal, and any on an element, but not those behind its hull of competing phases."]}}